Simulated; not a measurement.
{"material": "amorphous Hf₆₂Si₃₈ oxynitride with 37% N", "nominal_atomic_percent": {"Hf": 23.07, "N": 23.23, "O": 39.56, "Si": 14.14}, "how_its_cells_were_made": "The learned potential PET-MAD-S 1.6 cooled 6 melts of about 100 atoms (starting temperature 4200 to 4500 K) at 93 to 98 K/ps, with its pressure corrected to DFT's, to 45% of their starting temperature, and then to 300 K in a few ps. VASP, in r²SCAN+rVV10 without spin, then relaxed each glass's atoms and volume at 0 K. Springs kept the hot anions from pairing. So fast a quench leaves more disorder than a real glass has, and the composition may really crystallise or unmix.", "cell": "Number 2 of 6. One cell's values scatter about the glass's.", "atoms_in_the_cell": {"Hf": 22, "N": 22, "O": 39, "Si": 14}, "structure": {"method": "A learned potential's quench, last relaxed in r²SCAN+rVV10 by our DFT code.", "cubic_cell_side_angstrom": 10.73, "positions_angstrom": {"Hf": [[10.05, 2.13, 6.71], [6.01, 0.46, 10.3], [9.72, 7.12, 9.23], [4.0, 5.75, 5.22], [3.48, 9.78, 0.48], [8.85, 9.55, 3.26], [8.76, 3.49, 9.73], [7.28, 6.29, 0.46], [4.43, 4.8, 9.82], [3.97, 0.14, 8.0], [6.27, 2.6, 7.13], [5.61, 8.82, 2.6], [7.11, 6.36, 4.27], [4.09, 1.98, 2.07], [5.84, 9.11, 5.77], [8.86, 8.28, 6.29], [1.23, 4.77, 0.37], [7.01, 6.01, 7.78], [0.81, 10.4, 4.46], [1.74, 2.08, 9.35], [0.6, 9.88, 7.91], [2.73, 2.34, 5.82]], "N": [[4.03, 9.81, 6.2], [2.59, 4.06, 9.23], [5.02, 3.36, 0.68], [3.63, 6.6, 8.93], [7.68, 10.08, 9.8], [8.32, 0.8, 3.42], [2.92, 4.33, 6.22], [5.04, 10.7, 1.39], [2.02, 0.64, 7.98], [0.89, 3.1, 7.51], [8.74, 7.62, 0.22], [4.03, 8.04, 1.53], [0.28, 1.02, 2.93], [7.77, 4.31, 1.02], [9.52, 0.39, 7.8], [6.4, 0.91, 8.22], [4.69, 9.36, 9.47], [8.52, 5.4, 9.26], [0.79, 0.78, 0.06], [7.71, 8.33, 4.4], [5.96, 6.58, 9.74], [2.43, 9.16, 3.81]], "O": [[9.6, 2.65, 4.87], [10.7, 8.62, 3.17], [1.42, 9.09, 1.13], [2.01, 8.61, 8.72], [7.35, 2.03, 0.08], [0.99, 1.27, 5.6], [5.84, 4.22, 8.33], [4.0, 5.64, 3.24], [5.91, 5.35, 5.7], [8.53, 5.26, 3.43], [2.64, 0.58, 1.84], [1.45, 9.37, 6.13], [1.3, 5.97, 7.68], [7.35, 9.35, 1.68], [10.35, 5.26, 1.42], [6.65, 2.06, 5.27], [0.96, 6.53, 10.02], [4.32, 1.96, 6.98], [8.35, 2.99, 7.75], [3.78, 1.08, 9.92], [10.7, 3.42, 10.11], [8.21, 6.35, 6.06], [7.48, 9.74, 6.84], [5.62, 7.66, 7.37], [2.95, 7.26, 5.82], [5.23, 7.73, 4.43], [10.49, 9.19, 9.73], [1.92, 2.91, 1.3], [6.52, 6.89, 2.25], [5.92, 10.52, 4.06], [10.45, 8.03, 7.43], [8.12, 7.7, 8.15], [6.23, 2.25, 2.66], [1.82, 6.78, 2.41], [9.54, 3.0, 2.29], [9.57, 9.98, 1.18], [3.52, 2.28, 3.98], [3.2, 5.45, 0.76], [9.76, 9.86, 5.15]], "Si": [[0.23, 9.96, 0.32], [1.91, 4.45, 7.62], [9.1, 4.53, 2.13], [2.03, 7.0, 8.77], [2.84, 8.82, 5.46], [6.77, 1.21, 3.91], [7.9, 10.67, 8.19], [8.32, 9.23, 0.35], [9.61, 1.89, 3.44], [1.24, 1.42, 1.6], [1.48, 8.34, 2.66], [4.92, 7.72, 8.94], [3.41, 6.51, 1.99], [6.6, 3.06, 1.16]]}}, "density": {"method": "The volume that VASP's r²SCAN+rVV10 gave after the learned potential's quench.", "known_error": "It was 4% from the measured density (root mean square) in 45 oxide glasses and dense films.", "g_per_cm3": 7.06}, "thermal_conductivity": {"method": "Calculated by the harmonic theory of Allen and Feldman, in r²SCAN+rVV10 without spin, by our plane-wave PAW DFT code. That relaxed the cell's atoms again at its volume, to 0.003 eV/Å, and found its force constants by perturbation theory, at 500 eV and Γ. They were interpolated to 4×4×4 wavevectors, with the long-ranged forces of the Born charges. A mode's diffusivity sums its couplings to the others by the heat flux, and we gave that sum's delta function a Gaussian's standard deviation of 1.4 meV, which is four spacings of the lower half of the modes. The modes have Bose–Einstein statistics, and the structure is frozen at every temperature. Anharmonicity, the long free paths of sound waves, any electrons' heat and a film's interfaces are left out.", "known_error": "It usually reads low, and it failed its check on films. For about 55 bulk oxide glasses at room temperature, it gave a median 0.8 of the measured value, and 0.65 to 1.1 for eight in ten. About a quarter of those were measured as diffusivities, which we multiplied by our own heat capacities. For 19 oxide and nitride films the median was 0.8 too, but that range was 0.5 to 1.6, and it predicted the changes between one laboratory's films no better than assuming none. In–Zn and In–Ga–Zn oxides read 0.45 to 0.75, and no oxide of Hf or Zr could be checked. Other temperatures are nearly unchecked, and the cold values can be much lower still, as Si₃N₄'s was at 100 K.", "at_300_k_w_per_m_k": 0.678, "along_x_y_and_z_at_300_k_w_per_m_k": [0.741, 0.618, 0.676], "by_temperature_w_per_m_k": {"100 K": 0.327, "150 K": 0.451, "200 K": 0.548, "250 K": 0.622, "300 K": 0.678, "400 K": 0.754, "500 K": 0.8, "600 K": 0.829}}, "dielectric_response": {"method": "Perturbation theory in r²SCAN+rVV10 by our DFT code, on a shifted 2×2×2 mesh, with the ions' part from the harmonic modes at Γ. One soft mode can dominate that part in a cell.", "known_error": "These weren't themselves checked against measurements. In 356 oxide cells both constants were a median 2% above those of a method in VASP, whose static constant erred by about 25% against measured oxides. That one was 1.6 to 1.8 times too high for five of nine films with much La or Zr, and only 0.4 to 0.6 of the four highest measured constants, those of Nb₂O₅, SrTa₂O₆, LaLuO₃ and a bismuth borate.", "electronic_dielectric_constant": 4.37, "static_dielectric_constant": 15.0, "mean_born_charges_e": {"Hf": 4.67, "N": -2.77, "O": -2.34, "Si": 3.54}}, "run_times": ["r²SCAN+rVV10 relaxation, perturbation theory with a field and Allen–Feldman sums in our DFT code (97 atoms): 704 s on 16 vCPUs (AMD EPYC)."]}